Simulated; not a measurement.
{"formula": "YAlGeO5", "space_group": "C2/c", "property": "elastic stiffness", "method": {"name": "r²SCAN, from the stresses under small strains with the atoms relaxed, at 0 K", "program": "dft", "known_error": "In our tests of r²SCAN on semiconductors and insulators without moments, the bulk modulus was typically 6% from the measured one (167 crystals), and the shear modulus 4%, mostly too high (57)."}, "notes": ["The remaining notes are on the crystal's structure and ground state.", "The gap in r²SCAN is typically 20 to 30% too narrow, by our tests."], "caution": "Some of these results are doubtful; see the notes after them.", "structure": {"cell": {"a": 6.518, "b": 8.69, "c": 6.836, "beta": 112.33}, "sites": [["Y", "4e", 0, 0.3208, 0.25], ["Al", "4a", 0, 0, 0], ["Ge", "4e", 0, 0.6771, 0.25], ["O", "4e", 0, 0.0718, 0.25], ["O", "8f", 0.1092, 0.2078, 0.6033], ["O", "8f", 0.1871, 0.4472, 0.9318]], "relaxed_in": "r²SCAN", "starting_structure": "a calculated one from the Alexandria database"}, "values": {"bulk_modulus_GPa": null, "shear_modulus_GPa": null, "young_modulus_GPa": null, "poisson_ratio": null, "elastically_stable": null, "elastic_constants_GPa": null, "density_g_per_cm3": 4.98}, "ground_state": {"method": "r²SCAN", "program": "dft", "energy_above_hull_meV_per_atom": 65, "magnetic_order": "none"}, "notes_on_the_results": {"notes": ["A strain of about 1% moves atoms by up to 0.21 Å, too far for the stresses to be taken as linear in it, so there are no reliable elastic constants. The crystal is very soft along that motion, or unstable. Atoms of the site O3, counting that element's sites in the structure's order, move furthest, one of them roughly along [011], under the strain ε₂ = +1%, ε₄ = −1.5% (x along a and y in the plane of a and b).", "A linear fit to the stresses all the same gives, in GPa, C₁₁ = 235, C₁₂ = 98.1, C₁₃ = 72.7, C₂₂ = 311, C₂₃ = 99.3, C₃₃ = 287, C₄₄ = −138, C₅₅ = 87.3, C₆₆ = −104, C₁₅ = 34.6, C₂₅ = 5.8, C₃₅ = 8.6, C₄₆ = 219 (atoms relaxed under strains of about 1%, x along a and y in the plane of a and b). By those the crystal would be mechanically unstable, but such a fit can't show that it is. These numbers may be far off, and don't count as results.", "The remaining notes are on the crystal's structure and ground state.", "The crystal lies 65 meV per atom above another structure of this formula, one from the Materials Project in space group Pbam."]}, "run_times": {"this_property": ["r²SCAN relaxation in a fixed cell for the elastic constants, 8 runs (16 atoms, 96 k-points): from 11 s (5 steps) to 29 s (7 steps) on 16 vCPUs, summing to 2.4 min."]}}